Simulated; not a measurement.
{"formula": "Sc4GaS3", "space_group": "I4/mmm", "property": "optical response and colour of a metal", "method": {"name": "r²SCAN", "program": "dft", "known_error": "In our tests on 21 metals, its reflectance near 633 nm missed the measured one by 4 percentage points in the median, but by 19 to 28 in copper, TiN and AuAl₂, and in an earlier test by 38 in VN."}, "notes": ["The spectrum is that of independent particles, without local fields or spin–orbit coupling. The free electrons' damping isn't calculated, but taken as 0.1 eV. The transitions between bands are smeared by 0.1 eV, and their lifetimes, which would smooth peaks and dips, are left out.", "A reflectance is a flat surface's at normal incidence, and the colour is that of its mirror reflection in daylight. They and ε are means over polarisations. The film is free-standing and has that mean ε, and the sunlight is AM1.5G. The sphere is far smaller than the wavelength, and a value for a range is a mean over photon energy.", "The lowest plasmon is taken as the first energy at which ε₁ rises through zero with an ε₂ under 2, or under 5 if that zero is sharp. The strongest peak of energy loss can lie far higher. Over 8 eV ε₁ often grazes zero, so the plasmon can be many eV wide, and another zero could have counted. Its energy hasn't been tested against measurement."], "structure": {"cell": {"a": 5.292, "c": 10.594}, "sites": [["Sc", "4c", 0, 0.5, 0], ["Sc", "4e", 0, 0, 0.2504], ["Ga", "2a", 0, 0, 0], ["S", "2b", 0, 0, 0.5], ["S", "4d", 0, 0.5, 0.25]], "relaxed_in": "r²SCAN", "starting_structure": "a calculated one from the Alexandria database"}, "values": {"unscreened_plasma_energy_of_free_electrons_eV": 3.38, "least_unscreened_plasma_energy_over_polarisations_eV": 3.13, "polarisation_of_plasmon_and_onset": "across c", "lowest_plasmon_eV": 12.31, "interband_onset_eV": null, "reflectance_percent": {"450 nm": 37, "550 nm": 42, "633 nm": 46, "650 nm": 46}, "permittivity_at_633_nm": {"ε1": 0.15, "ε2": 13}, "interband_ε2": {"0.5 eV": 26, "0.75 eV": 16, "1 eV": 19, "1.25 eV": 19, "1.5 eV": 17, "2 eV": 12, "3 eV": 8.2, "5 eV": 5.1}, "colour_CIELAB": {"L*": 71, "a*": 1, "b*": 6, "C*": 6}, "sunlight_absorbed_by_an_opaque_piece_percent": 52, "daylight_through_a_10_nm_film_percent": 39, "width_of_hyperbolic_range_eV": 0.0, "absorption_of_a_small_sphere_in_water_um2_per_um3": {"400 to 700 nm": 22, "700 to 1350 nm": 7.9}, "mean_interband_ε2_from_800_to_2500_nm": 18}, "ground_state": {"method": "r²SCAN", "program": "dft", "energy_above_hull_meV_per_atom": 23, "magnetic_order": "none"}, "notes_on_the_results": {"notes": ["The free electrons' plasma energy is 3.38 eV (3.5 across c and 3.1 along c). The plasmon is given for light polarised across c, where the crystal conducts best. That polarisation's ε₁ first rises through zero at 0.91 eV, but with an ε₂ of 20 that is too damped to count as a plasmon. The lowest zero that is sharp, or has little loss, is the plasmon at 12.31 eV. By axis, the lowest plasmons are: none under 8 eV (a zero at 0.91 eV is too damped) across c and 4.17 eV (a zero at 0.78 eV is too damped) along c.", "Up to 8 eV, the mean ε₂ of the transitions between bands has a local peak of 6.7 at 5.8 eV. For light polarised across c, the ε₂ of the transitions between bands is already over 1 at 0.3 eV, the lowest energy that is looked at, so no onset is given. A clear window, in which it stays under 1 just above the plasmon, is looked for only where the plasmon lies under 5 eV.", "At 633 nm, by axis, ε is 1.2 + 11i across c and −1.8 + 16i along c. Depending on the polarisation, it reflects 42% across c and 52% along c, a contrast of 10 points.", "Between 0.5 and 5 eV, a small sphere of it in water absorbs with its most prominent peak at 4.09 eV, where its cross-section for each volume is 49 μm² per μm³ and ε is −0.60 + 4.4i for the polarisation that absorbs most. The sphere's plasmon needs ε₁ near −3.5 and a small ε₂.", "From 0.99 eV to 1.70 eV, ε₁ is negative for one polarisation and positive for another, and that is the widest of several such stretches. But to count as hyperbolic it has to be larger in size than ε₂ in both, and no such range is 0.05 eV wide. Within that stretch it comes nearest at 1.12 eV, where ε is −1.1 + 19i across c and 11 + 22i along c."]}, "run_times": {"this_property": ["r²SCAN single point with independent-particle optics (8 atoms, 392 k-points, 196-point k-mesh for the optics, 104 bands, k·p interpolation between the k-points): 41 s on 4 vCPUs (AMD EPYC)."]}}